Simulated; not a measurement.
{"formula": "ScHf2Al2", "space_group": "P4/mbm", "property": "optical response and colour of a metal", "method": {"name": "r²SCAN", "program": "dft", "known_error": "In our tests on 21 metals, its reflectance near 633 nm missed the measured one by 4 percentage points in the median, but by 19 to 28 in copper, TiN and AuAl₂, and in an earlier test by 38 in VN."}, "notes": ["The spectrum is that of independent particles, without local fields or spin–orbit coupling. The free electrons' damping isn't calculated, but taken as 0.1 eV. The transitions between bands are smeared by 0.1 eV, and their lifetimes, which would smooth peaks and dips, are left out.", "A reflectance is a flat surface's at normal incidence, and the colour is that of its mirror reflection in daylight. They and ε are means over polarisations. The film is free-standing and has that mean ε, and the sunlight is AM1.5G. The sphere is far smaller than the wavelength, and a value for a range is a mean over photon energy. The dip is the lowest clear local minimum from 390 to 750 nm, and its place is only rough.", "These are the figures of the magnetic order that is given, and can change much with that order. The plasma energy and colour can be far off if the moments are false.", "The lowest plasmon is taken as the first energy at which ε₁ rises through zero with an ε₂ under 2, or under 5 if that zero is sharp. The strongest peak of energy loss can lie far higher. Over 8 eV ε₁ often grazes zero, so the plasmon can be many eV wide, and another zero could have counted. Its energy hasn't been tested against measurement."], "caution": "The crystal's structure or ground state is in some doubt; see the notes after the results.", "values": {"unscreened_plasma_energy_of_free_electrons_eV": 3.89, "least_unscreened_plasma_energy_over_polarisations_eV": 2.57, "polarisation_of_plasmon_and_onset": "along c", "lowest_plasmon_eV": 15.96, "interband_onset_eV": null, "reflectance_percent": {"450 nm": 40, "550 nm": 43, "633 nm": 49, "650 nm": 49}, "permittivity_at_633_nm": {"ε1": -0.14, "ε2": 12}, "dip_in_reflectance": {"wavelength_nm": 420, "reflectance_percent": 38}, "interband_ε2": {"0.5 eV": 45, "0.75 eV": 29, "1 eV": 25, "1.25 eV": 26, "1.5 eV": 19, "2 eV": 12, "3 eV": 11, "5 eV": 8.5}, "plasmonic_quality_−ε1/ε2_at_633_nm": 0.01, "colour_CIELAB": {"L*": 72, "a*": 3, "b*": 5, "C*": 5}, "sunlight_absorbed_by_an_opaque_piece_percent": 46, "daylight_through_a_10_nm_film_percent": 37, "width_of_hyperbolic_range_eV": 0.0, "absorption_of_a_small_sphere_in_water_um2_per_um3": {"400 to 700 nm": 19, "700 to 1350 nm": 6.3}, "mean_interband_ε2_from_800_to_2500_nm": 28}, "structure": {"cell": {"a": 7.681, "c": 3.407}, "sites": [["Sc", "2a", 0, 0, 0], ["Hf", "4h", 0.1757, 0.6757, 0.5], ["Al", "4g", 0.379, 0.879, 0]], "relaxed_in": "r²SCAN", "starting_structure": "a calculated one from the Alexandria database"}, "ground_state": {"method": "r²SCAN", "program": "dft", "energy_above_hull_meV_per_atom": 85, "magnetic_order": "ferromagnetic", "kind_of_order_is_decided_in_this_method": false}, "notes_on_the_results": {"notes": ["The free electrons' plasma energy is 3.89 eV (2.6 across c and 5.7 along c). The plasmon is given for light polarised along c, where the crystal conducts best. That polarisation's ε₁ first rises through zero at 2.84 eV, but with an ε₂ of 7.5 that is too damped to count as a plasmon. The lowest zero that is sharp, or has little loss, is the plasmon at 15.96 eV.", "Up to 8 eV, the mean ε₂ of the transitions between bands has a local peak of 9.4 at 6.6 eV. For light polarised along c, the ε₂ of the transitions between bands is already over 1 at 0.3 eV, the lowest energy that is looked at, so no onset is given. A clear window, in which it stays under 1 just above the plasmon, is looked for only where the plasmon lies under 5 eV.", "At 633 nm, by axis, ε is 3.0 + 13i across c and −6.5 + 11i along c. Depending on the polarisation, it reflects 43% across c and 59% along c, a contrast of 16 points.", "The absorption of a small sphere of it in water has no strong, clear peak between 0.5 and 5 eV, but rises to 47 μm² per μm³ by 5 eV. The sphere's plasmon needs ε₁ near −3.5 and a small ε₂.", "From 4.88 eV to 6.57 eV, ε₁ is negative for one polarisation and positive for another, and that is the widest of several such stretches. But to count as hyperbolic it has to be larger in size than ε₂ in both, and no such range is 0.05 eV wide. Within that stretch it comes nearest at 5.71 eV, where ε is −3.0 + 7.6i across c and 3.3 + 8.3i along c.", "The remaining notes are on the crystal's structure and ground state.", "The magnetic order is undecided, since a rougher run with opposed spins, which are slight within the atomic spheres, ended near or below parallel spins and wasn't followed up. DFT often gives a metal weak moments that the real one lacks, so this one's may not be real."]}, "run_times": {"this_property": ["r²SCAN single point with independent-particle optics (10 atoms, 450 k-points, 225-point k-mesh for the optics, 162 bands, k·p interpolation between the k-points, spin-polarised): 48 s on 16 vCPUs (AMD EPYC)."]}}